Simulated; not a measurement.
{"formula": "AlN", "crystal": "AlN", "space_group": "P6_3mc", "property": "how much a point defect lowers the lattice thermal conductivity", "of": {"defect": "In on Al's site", "site": "2b (0.3333, 0.6667, 0.0017)", "charge": 0, "unpaired_electrons": 0, "guest's_distance_from_that_site_in_r²SCAN_Å": 0.0, "masses_amu": {"In": 114.8, "Al": 27.0}, "1e20_per_cm3_as_percent_of_the_atoms": 0.1}, "series": ["Defects on Al's site in AlN, at a charge of 0, as scatterers of heat", "In on Al's site in AlN, at each charge, as a scatterer of heat", "In on Al's site in different crystals, at a charge of 0, as a scatterer of heat"], "method": {"programs": "VASP 6.6.1 for the forces, phono3py 4.13 for three-phonon scattering and the Boltzmann equation, FourPhonon 1.3 for four-phonon scattering, and our own scripts for the sum over the three lowest branches, isotope scattering (by Tamura's formula), relaxations, force constants and T-matrix", "steps": ["The defect's spin and starting structure were taken from a separate search of ours in VASP, among several structures. By that search's energies in r²SCAN, set against HSE06's band edges, this is its stable charge for Fermi levels from 0 to 5.6 eV above the valence-band top, in a gap of 5.6 eV.", "It was relaxed in r²SCAN in supercells of 72 and 192 sites, and from r²SCAN's structure in HSE06 and in PBEsol in 72, each at that method's own lattice constants. Since one k-point can distort a defect in the small supercell, r²SCAN relaxed it there with 3 symmetric ones, and the force that one alone then leaves was taken out of the other two methods' relaxations. Its distances and stretching constants are given for the large supercell in r²SCAN, and for the small one in the other two.", "In each of those, force constants were calculated for the guest and its first neighbours, and for any far-moved or spin-bearing atoms and their neighbours, by moves of ±0.02 Å, with symmetry used for equivalent atoms. In r²SCAN's small supercell that was done for the nearest 18 atoms, out to about the second neighbours, and every method takes the outer ones' part from there. HSE06 and PBEsol take the change from the small supercell to the large one from r²SCAN. Further out, to about 9 Å, the change in the force constants comes from the defect's strain and the pure crystal's third-order constants.", "Each phonon's rate of scattering is the T-matrix's, which holds to all orders for one defect in an endless crystal (after Mingo and others, 2010). It's averaged over the defect's orientations, multiplied by the concentration, and added to the phonon's other rates. A rate that is given for a frequency is a weighted mean over the phonons within about 12% of it, each scaled to it as the fourth power (or within about 20% and as the square, for the pure crystal's). So near a sharp resonance it can be far from the rate at that very frequency. Mass and bonds interfere, so their separate parts don't add up to the whole. A resonance here is a frequency at which one scattering channel's phase shift rises through an odd multiple of π/2, where that channel scatters as strongly as it can. It may be sharp or very broad, and is counted only if the shift goes on by at least 0.1π before it falls back. The shifts are found with the crystal's spectrum smoothed over about 0.2% of its highest frequency, so a resonance that needs a sharper feature of that spectrum, such as a flat band's edge, isn't counted. In 200 tests on coarser grids of frequencies and wavevectors, 96% gave the same result within 3%. In the others the lowest resonance moved by up to 60%, or was found on only one grid.", "The pure crystal was relaxed in each method, at 0 K and with no thermal expansion. HSE06's was relaxed in r²SCAN with the hybrid's change in the forces and stress added, as found in a supercell of 72 atoms.", "Its harmonic force constants come from moving each atom by ±0.02 Å, in r²SCAN in a supercell of 192 atoms. HSE06's and PBEsol's are those, plus the method's own difference from r²SCAN in 72 atoms. Each supercell has one k-point, away from Γ, and a cutoff of 420 eV. The dipoles' long-range part has VASP's Born charges in PBEsol, and the electronic permittivity in r²SCAN from our DFT code. It's multiplied by 1.01 in HSE06 and 0.92 in PBEsol, as fitted to their distant force constants.", "Its third- and fourth-order constants were fitted to the forces in small, randomly shaken supercells, in r²SCAN and in PBEsol. HSE06 has no fit of its own. It takes r²SCAN's, with the third order multiplied by 0.99, the ratio of the two methods' cubic forces in one shaken supercell.", "The conductivity is the lattice's alone, with three-phonon, four-phonon and natural isotope scattering, and is a mean over directions unless one is named. Relaxation times were summed over a mesh of 10,625 wavevectors, except in the three lowest branches, which our own script summed over 6,000 distinct ones that crowd towards Γ. There the three- and four-phonon rates are interpolated, with the three-phonon ones near Γ calculated on meshes two and four times as fine. For longer waves than were calculated, both are taken to fall as the square of the frequency. What the full solution of the Boltzmann equation adds to the relaxation times' result was taken from a mesh of 2,025 wavevectors, and the tunnelling between branches was added."], "known_error": "This method missed our pass mark against measurements at 300 K. For 11 impurities that give few free carriers, r²SCAN's added thermal resistivity is typically off by a factor of 1.6, either way, where the mark was 1.5. The worst three are off by 2.5 to 3, and the conductivity itself typically by 22%. Of 21 pairs of their samples that differ clearly, 15 are in the right order. A twelfth impurity gave no result. The change in the force constants is cut off beyond the nearest atoms, in every method alike. Against r²SCAN's own forces for a frozen sound wave, on ten dopants, that put the bonds' part of the scattering off by about 10% in the middle of the acoustic band, and by a typical factor of 1.5 (2.7 at worst) at the lowest frequencies tested, either way. Against published calculations of 12 defects, r²SCAN's added resistivity is within 40% for nine. For three shallow dopants it's about two to four times smaller than theirs, which we haven't explained."}, "results": {"r²SCAN": {"mean_conductivity_at_300_K_W_per_m_K": {"pure": 339, "1e17 per cm³": 337, "1e18 per cm³": 322, "1e19 per cm³": 259, "1e20 per cm³": 135, "1e21 per cm³": 40.4}, "defects_per_cm3_that_lower_it_by": {"a tenth": 2.4e+18, "half": 5.5e+19}, "with_1e20_defects_per_cm3": {"fall_at_300_K_percent": 60, "added_thermal_resistivity_at_300_K_m_K_per_kW": 4.5, "conductivity_at_300_K_with_part_of_the_scattering_W_per_m_K": {"the change of mass alone": 139, "the change of the bonds alone": 249}, "other_conductivities_W_per_m_K": {"across c, at 300 K": {"pure": 347, "with_defects": 134}, "along c, at 300 K": {"pure": 324, "with_defects": 137}, "at 200 K": {"pure": 724, "with_defects": 179}, "at 400 K": {"pure": 219, "with_defects": 108}, "at 600 K": {"pure": 129, "with_defects": 77.8}, "with boundaries that limit free paths to 20 nm, at 300 K": {"pure": 36.8, "with_defects": 29.9}, "with boundaries that limit free paths to 100 nm, at 300 K": {"pure": 103, "with_defects": 62.3}, "with boundaries that limit free paths to 1000 nm, at 300 K": {"pure": 227, "with_defects": 95.2}}, "below_which_half_of_the_heat_is_carried_by_relaxation_times_at_300_K": {"frequency_THz": {"pure": 5.4}, "free_path_nm": {"pure": 280}}, "mean_scattering_rates_of_phonons_at_300_K_per_ns": {"2 THz": {"by_the_defects": 2.4, "by_their_mass_alone": 1.7, "by_their_bonds_alone": 0.077, "in_the_pure_crystal": 3.2}, "3 THz": {"by_the_defects": 41, "by_their_mass_alone": 15, "by_their_bonds_alone": 0.49, "in_the_pure_crystal": 7.0}, "4 THz": {"by_the_defects": 520, "by_their_mass_alone": 130, "by_their_bonds_alone": 2.1, "in_the_pure_crystal": 13}, "6 THz": {"by_the_defects": 82, "by_their_mass_alone": 150, "by_their_bonds_alone": 39, "in_the_pure_crystal": 32}, "8 THz": {"by_the_defects": 69, "by_their_mass_alone": 59, "by_their_bonds_alone": 61, "in_the_pure_crystal": 63}, "12 THz": {"by_the_defects": 74, "by_their_mass_alone": 68, "by_their_bonds_alone": 21, "in_the_pure_crystal": 150}}}, "lowest_resonance": {"frequency_THz": 4.0}, "the_guest's_neighbours": [{"to": "3 N", "distance_Å": 2.09, "stretching_constant_eV_per_Å2": 10.8}, {"to": "1 N", "distance_Å": 2.11, "stretching_constant_eV_per_Å2": 9.1}], "Al's_neighbours_in_the_pure_crystal": [{"to": "3 N", "distance_Å": 1.89, "stretching_constant_eV_per_Å2": 9.0}, {"to": "1 N", "distance_Å": 1.9, "stretching_constant_eV_per_Å2": 8.2}], "principal_stiffnesses_against_moving_that_atom_alone_eV_per_Å2": {"In": [19.2, 21.4, 21.4], "Al in the pure crystal": [20.8, 23.0, 23.0]}}, "HSE06": {"mean_conductivity_at_300_K_W_per_m_K": {"pure": 334, "1e17 per cm³": 332, "1e18 per cm³": 318, "1e19 per cm³": 256, "1e20 per cm³": 134, "1e21 per cm³": 40.3}, "defects_per_cm3_that_lower_it_by": {"a tenth": 2.5e+18, "half": 5.6e+19}, "with_1e20_defects_per_cm3": {"fall_at_300_K_percent": 60, "added_thermal_resistivity_at_300_K_m_K_per_kW": 4.5, "conductivity_at_300_K_with_part_of_the_scattering_W_per_m_K": {"the change of mass alone": 138, "the change of the bonds alone": 251}, "other_conductivities_W_per_m_K": {"across c, at 300 K": {"pure": 342, "with_defects": 133}, "along c, at 300 K": {"pure": 320, "with_defects": 136}, "at 200 K": {"pure": 712, "with_defects": 177}, "at 400 K": {"pure": 216, "with_defects": 108}, "at 600 K": {"pure": 127, "with_defects": 77.2}, "with boundaries that limit free paths to 20 nm, at 300 K": {"pure": 36.8, "with_defects": 29.9}, "with boundaries that limit free paths to 100 nm, at 300 K": {"pure": 102, "with_defects": 62.0}, "with boundaries that limit free paths to 1000 nm, at 300 K": {"pure": 224, "with_defects": 94.4}}, "below_which_half_of_the_heat_is_carried_by_relaxation_times_at_300_K": {"frequency_THz": {"pure": 5.3}, "free_path_nm": {"pure": 280}}, "mean_scattering_rates_of_phonons_at_300_K_per_ns": {"2 THz": {"by_the_defects": 2.4, "by_their_mass_alone": 1.7, "by_their_bonds_alone": 0.071, "in_the_pure_crystal": 3.3}, "3 THz": {"by_the_defects": 39, "by_their_mass_alone": 15, "by_their_bonds_alone": 0.45, "in_the_pure_crystal": 7.1}, "4 THz": {"by_the_defects": 500, "by_their_mass_alone": 130, "by_their_bonds_alone": 2.0, "in_the_pure_crystal": 14}, "6 THz": {"by_the_defects": 84, "by_their_mass_alone": 150, "by_their_bonds_alone": 34, "in_the_pure_crystal": 32}, "8 THz": {"by_the_defects": 69, "by_their_mass_alone": 60, "by_their_bonds_alone": 57, "in_the_pure_crystal": 65}, "12 THz": {"by_the_defects": 72, "by_their_mass_alone": 68, "by_their_bonds_alone": 19, "in_the_pure_crystal": 150}}}, "lowest_resonance": {"frequency_THz": 4.0}, "the_guest's_neighbours": [{"to": "3 N", "distance_Å": 2.08, "stretching_constant_eV_per_Å2": 11.3}, {"to": "1 N", "distance_Å": 2.11, "stretching_constant_eV_per_Å2": 9.4}], "Al's_neighbours_in_the_pure_crystal": [{"to": "3 N", "distance_Å": 1.89, "stretching_constant_eV_per_Å2": 8.8}, {"to": "1 N", "distance_Å": 1.9, "stretching_constant_eV_per_Å2": 7.9}], "principal_stiffnesses_against_moving_that_atom_alone_eV_per_Å2": {"In": [19.6, 21.6, 21.6], "Al in the pure crystal": [20.6, 22.8, 22.8]}}, "PBEsol": {"mean_conductivity_at_300_K_W_per_m_K": {"pure": 308, "1e17 per cm³": 306, "1e18 per cm³": 293, "1e19 per cm³": 237, "1e20 per cm³": 124, "1e21 per cm³": 37.3}, "defects_per_cm3_that_lower_it_by": {"a tenth": 2.5e+18, "half": 5.7e+19}, "with_1e20_defects_per_cm3": {"fall_at_300_K_percent": 60, "added_thermal_resistivity_at_300_K_m_K_per_kW": 4.8, "conductivity_at_300_K_with_part_of_the_scattering_W_per_m_K": {"the change of mass alone": 128, "the change of the bonds alone": 229}, "other_conductivities_W_per_m_K": {"across c, at 300 K": {"pure": 314, "with_defects": 122}, "along c, at 300 K": {"pure": 297, "with_defects": 128}, "at 200 K": {"pure": 644, "with_defects": 163}, "at 400 K": {"pure": 201, "with_defects": 99.9}, "at 600 K": {"pure": 118, "with_defects": 71.8}, "with boundaries that limit free paths to 20 nm, at 300 K": {"pure": 35.5, "with_defects": 28.9}, "with boundaries that limit free paths to 100 nm, at 300 K": {"pure": 97.6, "with_defects": 59.6}, "with boundaries that limit free paths to 1000 nm, at 300 K": {"pure": 211, "with_defects": 90.2}}, "below_which_half_of_the_heat_is_carried_by_relaxation_times_at_300_K": {"frequency_THz": {"pure": 5.2}, "free_path_nm": {"pure": 260}}, "mean_scattering_rates_of_phonons_at_300_K_per_ns": {"2 THz": {"by_the_defects": 3.0, "by_their_mass_alone": 2.0, "by_their_bonds_alone": 0.085, "in_the_pure_crystal": 3.7}, "3 THz": {"by_the_defects": 61, "by_their_mass_alone": 19, "by_their_bonds_alone": 0.56, "in_the_pure_crystal": 7.8}, "4 THz": {"by_the_defects": 460, "by_their_mass_alone": 180, "by_their_bonds_alone": 2.5, "in_the_pure_crystal": 15}, "6 THz": {"by_the_defects": 70, "by_their_mass_alone": 110, "by_their_bonds_alone": 55, "in_the_pure_crystal": 36}, "8 THz": {"by_the_defects": 76, "by_their_mass_alone": 65, "by_their_bonds_alone": 49, "in_the_pure_crystal": 70}, "12 THz": {"by_the_defects": 67, "by_their_mass_alone": 64, "by_their_bonds_alone": 17, "in_the_pure_crystal": 180}}}, "lowest_resonance": {"frequency_THz": 3.8}, "the_guest's_neighbours": [{"to": "3 N", "distance_Å": 2.08, "stretching_constant_eV_per_Å2": 10.6}, {"to": "1 N", "distance_Å": 2.11, "stretching_constant_eV_per_Å2": 8.8}], "Al's_neighbours_in_the_pure_crystal": [{"to": "3 N", "distance_Å": 1.89, "stretching_constant_eV_per_Å2": 8.8}, {"to": "1 N", "distance_Å": 1.9, "stretching_constant_eV_per_Å2": 7.9}], "principal_stiffnesses_against_moving_that_atom_alone_eV_per_Å2": {"In": [18.3, 20.1, 20.1], "Al in the pure crystal": [19.6, 21.8, 21.8]}}}, "agreement": "At 300 K, 1e20 of these defects per cm³ lower the mean conductivity by 60% in r²SCAN, 60% in HSE06 and 60% in PBEsol. So the methods agree closely on the added resistivity, whose largest value is 1.08 times the smallest. Beside that of the Al that it replaces, the guest's mean stiffness is 7% lower in r²SCAN, 5% lower in HSE06 and 7% lower in PBEsol. In every method the change of mass alone scatters more than that of the bonds. The lowest resonance is at 4.0 THz in r²SCAN, 4.0 THz in HSE06 and 3.8 THz in PBEsol.", "structure": {"host": {"cell_in_Å": {"r²SCAN": {"a": 3.105, "c": 4.976}, "HSE06": {"a": 3.104, "c": 4.975}, "PBEsol": {"a": 3.113, "c": 4.982}}, "sites_in_r²SCAN": [["Al", "2b", 0.3333, 0.6667, 0.0017], ["N", "2b", 0.3333, 0.6667, 0.3833]], "starting_structure": "a measured one from the Crystallography Open Database"}, "the_guest's_place_in_r²SCAN_as_fractions_of_the_cell": [0.334, 0.667, 0.002], "nearby_atoms_in_r²SCAN_in_Å_from_the_guest_with_x_along_a_and_y_in_the_plane_of_a_and_b": [["In", 0.0, 0.0, 0.0], ["N", 1.72, -0.99, -0.66], ["N", 0.0, 1.98, -0.66], ["N", -1.72, -0.99, -0.66], ["N", 0.0, 0.0, 2.11], ["N", 0.0, 0.0, -3.06], ["Al", 1.58, -0.92, -2.53], ["Al", 0.0, 1.83, -2.53], ["Al", -1.58, -0.92, -2.53], ["Al", 1.57, -0.91, 2.54], ["Al", 0.0, 1.82, 2.54], ["Al", -1.58, -0.91, 2.54], ["Al", -1.57, 2.73, 0.0], ["Al", 1.58, -2.72, 0.0], ["Al", 3.15, -0.01, 0.0], ["Al", 1.57, 2.73, 0.0], ["Al", -3.15, -0.01, 0.0], ["Al", -1.58, -2.72, 0.0]]}, "notes": {"on all the methods": ["These values are for this defect alone, spread at random, with no clusters or precipitates. The higher concentrations may be far more than the crystal can dissolve.", "Spin–orbit coupling is left out.", "In r²SCAN, the added resistivity at 1e20 per cm³ changes by 1.8% without the finest mesh of wavevectors, by relaxation times, and by 0.46% if the second neighbours' own force constants come from the strain alone.", "The pure crystal's own force constants and scattering rates were calculated once beforehand, in 203 core-hours, which the runs below leave out."]}, "run_times": ["r²SCAN relaxation in VASP, 2 runs (72 to 192 atoms): 346 to 928 s each on 32 vCPUs (AMD EPYC, Intel Xeon).", "r²SCAN relaxation in VASP (72 atoms): 58 s on 16 vCPUs (Intel Xeon).", "r²SCAN force constants in VASP (72 atoms): 1,392 s on 16 vCPUs (Intel Xeon).", "the change in the force constants, and the supercell's stability, 4 runs: 1 to 2 s each on 4 vCPUs (AMD EPYC, Intel Xeon).", "r²SCAN force constants in VASP, 2 runs (192 atoms): 809 to 1,863 s each on 32 vCPUs (AMD EPYC, Intel Xeon).", "the T-matrix, and the Boltzmann equation in phono3py, 3 runs: 186 to 257 s each on 16 vCPUs (AMD EPYC, Intel Xeon).", "the scattering's phase shifts, for any resonances, 3 runs: 72 to 74 s each on 16 vCPUs (AMD EPYC, Intel Xeon).", "HSE06 relaxation in VASP (72 atoms): 366 s on 16 vCPUs (AMD EPYC).", "HSE06 force constants in VASP (72 atoms): 1,628 s on 16 vCPUs (Intel Xeon).", "PBEsol relaxation in VASP (72 atoms): 89 s on 16 vCPUs (AMD EPYC).", "PBEsol force constants in VASP (72 atoms): 312 s on 16 vCPUs (AMD EPYC)."]}